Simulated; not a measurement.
{"formula": "K2PoCl6", "space_group": "P2_1/c", "property": "orbital make-up of the electronic states", "method": {"name": "r²SCAN+rVV10, with Löwdin's projections of the states", "program": "our DFT code", "known_error": "In our tests on 61 crystals, our DFT code and VASP agreed within 0.05 eV on a centre and 1 point on a share nine times in ten, but another choice of orbitals often changes a share by 10 to 60% of itself, and typically moves a centre by 0.1 eV, or by 0.3 for an early metal's d and 0.7 for a metal's p."}, "notes": ["Our DFT code projects the states on free atoms' orbitals, made orthogonal by Löwdin's method, and our own script averages over energy, so counts and shares are approximate.", "A shell's centre is the mean energy of the middle 80% of its filled states, over all its element's atoms, and its marks are the means around their 10% and 90% points. Its count includes its share of the bonds, so a formally empty shell has one too.", "Energies are from the valence-band top, and states are counted down to −17 eV. A shell may have gaps between its marks, so its centre is a mean and needn't be a level. Weight in a distant band can pull a mark far out, and the centre too.", "The shares of the highest filled and the lowest empty state are means over any states that are degenerate with them. Those within 0.3 eV can differ, since a flatter band nearby can outweigh that state.", "The rest of the states lies in shells that aren't named, such as most elements' outer s, or in no orbital, as between the atoms. Most metals' empty p shells aren't projected on, so their neighbours' counts and shares take in part of that weight.", "These states are calculated without spin–orbit coupling, which would split Po 6p.", "The remaining notes are on the crystal's structure and ground state.", "Nearly all the compounds of Po from which the hull is built are copies of like elements' compounds, so a missing competing phase is likelier than usual.", "Without spin–orbit coupling, the gap in r²SCAN+rVV10 of a compound of Pb, Bi or Po can be far wider than the real one, as it is in PbTe and Bi₂Te₃.", "With spin–orbit coupling a gap in r²SCAN+rVV10 is usually too narrow, so it needn't be nearer the real one than the gap without."], "structure": {"cell": {"a": 7.023, "b": 7.549, "c": 12.078, "beta": 124.26}, "sites": [["K", "4e", 0.2751, 0.0789, 0.7495], ["Po", "2a", 0, 0, 0], ["Cl", "4e", 0.1679, 0.0156, 0.2546], ["Cl", "4e", 0.2284, 0.707, 0.0401], ["Cl", "4e", 0.3487, 0.1884, 0.0441]], "relaxed_in": "r²SCAN+rVV10", "starting_structure": "a guess, made by putting other elements into another crystal's structure, with its cell estimated from like compounds, by learned potentials and a fit to DFT's volumes"}, "values": {"filled_shells": {"K 3p": {"electrons_per_atom": 6.0, "centre_eV": -11.52, "lower_mark_eV": -11.6, "upper_mark_eV": -11.4}, "Po 6p": {"electrons_per_atom": 2.5, "centre_eV": null, "lower_mark_eV": null, "upper_mark_eV": -3.8}, "Cl 3p": {"electrons_per_atom": 5.5, "centre_eV": -1.46, "lower_mark_eV": -3.3, "upper_mark_eV": -0.6}}, "shares_within_0.3_eV_of_the_valence_band_top_percent": {"Cl 3p": 88, "the rest": 12}, "shares_within_0.3_eV_of_the_conduction_band_bottom_percent": {"Po 6p": 55, "Cl 3p": 35, "the rest": 10}, "shares_of_the_highest_filled_state_percent": {"Cl 3p": 88, "the rest": 12}, "shares_of_the_lowest_empty_state_percent": {"Po 6p": 57, "Cl 3p": 34, "the rest": 10}}, "ground_state": {"method": "r²SCAN+rVV10", "program": "our DFT code", "energy_above_hull_meV_per_atom": 0, "magnetic_order": "none"}, "notes_on_the_results": {"notes": ["Part of Po 6p lies far down, among the s bands, which pull its lower mark down to −14.0 eV, and can pull its centre too, which comes out at −5.08 eV, so neither is given as a value.", "The highest energy at which K 3p holds most of the states is −11.44 eV, and the next band begins 0.05 eV above that."]}, "run_times": {"this_property": ["Our DFT code, r²SCAN+rVV10 single point with density of states (18 atoms, 48 k-points, 384-point k-mesh for the density of states): 88 s on 16 vCPUs (Intel Xeon)."]}}